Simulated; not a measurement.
{"formula": "AgRhF4", "space_group": "C2/c", "property": "spin–orbit splittings at the band edges", "method": {"name": "r²SCAN with spin–orbit coupling", "program": "dft", "known_error": "In our tests on 11 semiconductors with no atom heavier than tellurium, r²SCAN's split-off energies were typically 5% under the measured ones (in Carrier and Wei, arXiv:cond-mat/0403409), while its gaps are usually too narrow, and its spin splittings have had only one test against measurement (Sakano et al., arXiv:1205.3005)."}, "notes": ["The bands, and so the gap, were made self-consistent with spin–orbit coupling, with no atom moved.", "The crystal has an inversion, which with time reversal keeps every level twofold, so no band's spins are split.", "Coordinates of k are in the reciprocal axes of the conventional cell.", "The remaining notes are on the crystal's structure and ground state.", "r²SCAN puts Cu's and Ag's filled d levels too high, so such a compound's gap is typically 1 to 2 eV too narrow, and can close."], "values": {"r²SCAN_gap_without_the_coupling_eV": 1.61, "r²SCAN_gap_with_the_coupling_eV": 1.6, "valence_top_at": "near k = (0.11, 0, −0.25)", "conduction_bottom_at": "near k = (0.18, 0, 0.39)", "valence_spin_splitting_meV": 0, "valence_spin_splitting_coefficient_α_eV_Å": 0, "conduction_spin_splitting_meV": 0, "conduction_spin_splitting_coefficient_α_eV_Å": 0}, "structure": {"cell": {"a": 7.346, "b": 11.156, "c": 5.335, "beta": 127.99}, "sites": [["Ag", "4e", 0, 0.1803, 0.25], ["Rh", "4e", 0, 0.5668, 0.25], ["F", "8f", 0.1803, 0.3126, 0.7269], ["F", "8f", 0.1916, 0.4417, 0.2253]], "relaxed_in": "r²SCAN", "starting_structure": "a calculated one from the Alexandria database"}, "ground_state": {"method": "r²SCAN", "program": "dft", "energy_above_hull_meV_per_atom": 48, "magnetic_order": "none"}, "notes_on_the_results": {"notes": ["Without the coupling, neither edge is a threefold level that lies clear of the other bands, so no split-off energy is given.", "The remaining notes are on the crystal's structure and ground state.", "Another structure of this formula, one built by analogy with a form of LiCoF₄, in space group P2_1/c, lies 43 meV per atom below the crystal."]}, "run_times": {"this_property": ["r²SCAN+SOC single point with band energies (12 atoms, 48 k-points, with a search for the band edges over many further k-points): 14 s on 16 vCPUs (AMD EPYC)."]}}